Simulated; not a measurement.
{"subject": "A step of wet etching: the Si–H bond of Si–H on the dimer of a nine-atom cage cut from Si(100) and capped with H, attacked in water by H₂O₂ with HF, as an oxidant, with 3 further water molecules", "context": "The cluster is a free molecule that stands for one site of silicon, with no lattice to hold it. The etchant is met in mixtures of HF and H₂O₂. Clusters and etchants are crossed systematically, so this needn't be a workable etch, and one step's rate isn't a film's etch rate.", "cluster_smiles": "[SiH2]1[SiH]2[SiH2][SiH]3[SiH2][SiH]1[SiH2][Si:1]3([H:2])[SiH2]2", "etchant_smiles": "[OH:3][OH:4].F", "numbered_atoms": "1 is the centre, 2 leaves it, and 3 or an atom like it attacks, and parts from 4. Protons on N, O, S and halogens are free to move, so the names are of the starting forms.", "total_charge": 0, "method": {"search": "A learned potential (OrbMol-v2), with a correction for the solvent that we fitted to DFT, searched at random for the complexes, intermediates and saddles, with protons passing directly or by way of the other molecules. It kept only paths on which the named etchant breaks the named bond, though a water may bind the centre too, and which leave the cluster's other bonds whole. So an attack by another of the molecules, on another bond or on a capping group may be faster. Most of that search ran on a quicker network that we taught to copy the potential, which then refined the lowest. All structures are closed shells, so no path by way of radicals, or of the solid's own electrons and holes, was searched.", "structures_and_vibrations": "B3LYP-D4 in PySCF, in a C-PCM continuum of water with SMD's radii (but at least 2 Å for metals), then converged the lowest candidates, followed each saddle downhill to both its ends by relaxations in short steps, and gave the vibrations, by differences of its forces. Its basis is def2-SVP on H to F, and def2-TZVP on heavier atoms without the main groups' f functions, with diffuse functions on N, chalcogens and halogens. Every structure, vibration and energy here is from DFT or beyond. ", "energies": "Final energies are single points by PySCF, in the def2-TZVPD basis with density fitting, in SMD's continuum of water at 25 °C, with SMD18's radii for Br and I and at least 2 Å for each metal. Elements past Kr have def2's scalar-relativistic core potentials, and there is no other relativity, no spin–orbit coupling and no counterpoise correction. The second continuum is C-PCM, with 1.2 times the van der Waals radii (1.32 Å for H, and at least 2.4 Å for metals) and no surface tensions. The values in a vacuum are on the same structures. There most ions with two or more negative charges don't bind their last electrons, which only the basis holds in. CCSD(T) is a composite estimate of its basis limit in a vacuum, with ωB97M-V's solvation energy added: Hartree–Fock in quadruple zeta, MP2's correlation extrapolated from triple and quadruple zeta (both by PySCF), and Psi4's DLPNO-CCSD(T) less its local MP2 in triple zeta, with its normal cut-offs, but for a tight one on pairs and looser ones on triples. The bases are jun-cc-pV(n+d)Z for H, B to F and Al to Cl, cc-pwCVnZ for the d block, and aug-cc-pwCVnZ less its highest diffuse shell for the heavier p block, with core potentials from Cu on. The d block's outer cores and the heavier p block's d shells are correlated, and other cores are frozen. On 14 small reactions of ours, the local approximation was 0.014 eV (0.6% of their mean size) from canonical CCSD(T) on average, and at most 0.04 eV (3%), and bound every complex a little too weakly.", "charges_and_bond_orders": "Charges, Wiberg's bond orders (both in intrinsic atomic orbitals) and frontier levels are ωB97M-V's in SMD. Atoms are numbered by their lines in that point's own structure, and angles are in degrees.", "free_energies": "A free energy adds to each method's energy the zero-point and thermal terms of a rigid rotor and harmonic oscillator, with Grimme's free-rotor entropy for soft modes, at 1 mol/L. Each state is the lowest arrangement that was found for it, with no symmetry number or entropy of conformers, so values are for one bond. Changes of conformer and of hydrogen bonds, the moves of protons away from an intermediate's centre or within the reactants' and products' complexes, and a metal's uptake of water are all taken to be fast.", "barriers_and_rates": "The barrier is the largest rise in free energy along the path, from the separate reactants, their complex, or any intermediate that is reached before that rise's top. B3LYP-D4, with estimated thermal terms, judges which minima off the path are so reached. But where such a minimum seemed deep enough to raise the barrier, and its way in lay within about 30 kJ/mol of that top, ωB97M-V at 25 °C settles it for all methods. Every method's barrier is along the path that is lowest by ωB97M-V, which needn't be its own lowest. Rates are Eyring's, with no tunnelling or recrossing. The continuum is that of pure water at 25 °C at every temperature, which is a rough stand-in for a hot or concentrated bath, and its own entropy is counted in the energy. Bringing molecules together costs a gas's entropy here, so a barrier from the separate reactants probably grows too fast with temperature, by roughly 15 kJ/mol in 100 K, and these rates give no reliable activation energy."}, "known_errors": "These calculations missed their check against measurements, in every method. On 31 measured rates of molecules in water, ωB97M-V's barriers are 13 kJ/mol (17%) off on average, which is over a hundredfold in rate. It orders 49 of 53 clearly different pairs of molecules' rates rightly, but its differences are about as far off as the measured ones are large. Against 19 etch rates of Si, Ge and their compounds, each taken as one site's barrier, it's 27 kJ/mol (30%) off, and orders only 16 of 21 clear pairs rightly, so it doesn't predict selectivities. Its 22 activation energies are 30 kJ/mol (51%) too low on average. No molecule tested an oxidation, fluoride's attack on Si, or any bond of Si or Ge but Si–O, and nothing tested HfO₂, ZrO₂, a low-k film or any III–V compound but AlN. For Si–Si and Si–H bonds, ωB97M-V's barriers are 4 kJ/mol (5%) off on average against five etch rates of silicon, in baths with no oxidant. In our oxidations by peroxides, ωB97M-V is on average 14 kJ/mol (about 12% of the barrier) above CCSD(T) at 100 highest saddles whose O–O is over 1.7 Å, by up to 49, but on average level with it at 292 shorter ones. So a barrier with a long O–O is probably too high, and its choice between two mechanisms with unlike O–O lengths is unreliable. The products' complex is the lowest oxidised form that was found, which may lie further steps beyond the last saddle. In our own tests, three new searches in place of the one, with an earlier and less thorough way of following them up, moved 102 barriers by 4 kJ/mol (6%) on average, 13 of them by over 10, and by at most 26. Converging and vibrating the structures again in a triple-zeta basis on every atom moved 21 smaller cases' barriers by 1.2 kJ/mol (1.4%) on average, and by at most 4. The forces leave out the grid's response. Adding it, on a finer grid, moved 34 structures' free energies by 0.3 kJ/mol on average (0.4% of a typical barrier), and by at most 3.", "separate_reactants": {"about": "The zero of every level is the cluster alone at 1 mol/L, and the etchant together with its waters at 1 mol/L, each in the continuum. That leaves out the coming together of HF and H₂O₂ from a dilute bath, whose free energy is +10 kJ/mol by ωB97M-V at 1 mol/L, from three waters round each.", "cluster": {"centre": "Si8", "centre's_charge": 0.04, "centre's_neighbours": [{"atoms": "Si8–H21", "group": "H, which leaves", "length_ang": 1.489, "bond_order": 0.96, "charge": -0.08}, {"atoms": "Si8–Si4", "group": "SiH(Si)(Si)", "length_ang": 2.376, "bond_order": 0.98, "charge": 0.05, "angle_from_the_leaving_atom": 114}, {"atoms": "Si8–Si7", "group": "SiH₂(Si)", "length_ang": 2.353, "bond_order": 0.99, "charge": 0.24, "angle_from_the_leaving_atom": 114}, {"atoms": "Si8–Si9", "group": "SiH₂(Si)", "length_ang": 2.353, "bond_order": 0.99, "charge": 0.24, "angle_from_the_leaving_atom": 114}], "highest_filled_eV": -8.945, "lowest_empty_eV": 0.28}, "etchant_with_its_waters": {"molecules": "H₂O₂ + HF + 3 H₂O", "highest_filled_eV": -10.851}}, "mechanism": "oxidation in one step", "lowest_path_found": [{"point": "the reactants' complex", "molecules": "Si₉H₁₄ + H₂O₂ + HF + 3 H₂O", "free_energy_at_25_C_kJ_per_mol": {"ωB97M-V": 20.2, "PBE0-D3(BJ)": 19.8, "r²SCAN-D4": 21.7, "LC-ωPBE-D3(BJ)": 17.2, "ωB97M-V in C-PCM": 24.2}, "energy_without_thermal_terms_by_ωB97M-V_kJ_per_mol": -24.3, "centre": "Si8", "centre's_charge": 0.05, "centre's_neighbours": [{"atoms": "Si8–H9", "group": "H, which leaves", "length_ang": 1.49, "bond_order": 0.96, "charge": -0.08}, {"atoms": "Si8–Si4", "group": "SiH(Si)(Si)", "length_ang": 2.371, "bond_order": 0.98, "charge": 0.05, "angle_from_the_leaving_atom": 113}, {"atoms": "Si8–Si7", "group": "SiH₂(Si)", "length_ang": 2.353, "bond_order": 0.99, "charge": 0.24, "angle_from_the_leaving_atom": 114}, {"atoms": "Si8–Si10", "group": "SiH₂(Si)", "length_ang": 2.353, "bond_order": 0.99, "charge": 0.24, "angle_from_the_leaving_atom": 114}], "imaginary_modes_counted_as_real_per_cm": ["8i"]}, {"point": "saddle 1", "what": "Between the two ends of its descents, Si8–O11 forms, H9–O11 forms, Si8–H9 breaks, O11–O12 breaks, H30 moves from O16 to O12, H32 moves from O15 to F13, H36 moves from O11 to O15 and H37 moves from F13 to O16.", "unstable_mode_per_cm": "532i", "that_mode_mostly_changes": ["H9–O11", "O11–O12"], "free_energy_at_25_C_kJ_per_mol": {"ωB97M-V": 138.9, "PBE0-D3(BJ)": 125.2, "r²SCAN-D4": 97.2, "LC-ωPBE-D3(BJ)": 158.8, "ωB97M-V in C-PCM": 145.4}, "energy_without_thermal_terms_by_ωB97M-V_kJ_per_mol": 92.0, "centre": "Si8", "centre's_charge": 0.36, "centre's_neighbours": [{"atoms": "Si8–H9", "group": "H, which leaves", "length_ang": 1.544, "bond_order": 0.72, "charge": -0.1}, {"atoms": "Si8–Si4", "group": "SiH(Si)(Si)", "length_ang": 2.386, "bond_order": 0.93, "charge": 0.01, "angle_from_the_leaving_atom": 128}, {"atoms": "Si8–Si7", "group": "SiH₂(Si)", "length_ang": 2.436, "bond_order": 0.83, "charge": 0.13, "angle_from_the_leaving_atom": 92}, {"atoms": "Si8–Si10", "group": "SiH₂(Si)", "length_ang": 2.36, "bond_order": 0.95, "charge": 0.19, "angle_from_the_leaving_atom": 123}, {"atoms": "Si8–O11", "group": "O(O)", "length_ang": 1.869, "bond_order": 0.39, "charge": -0.52, "hydrogen_bonds_accepted": 1, "angle_from_the_leaving_atom": 64}], "other_changing_bonds": [{"atoms": "H9–O11", "length_ang": 1.826, "bond_order": 0.15}, {"atoms": "O11–O12", "length_ang": 1.637, "bond_order": 0.76}, {"atoms": "O12–H30", "length_ang": 1.035, "bond_order": 0.63}, {"atoms": "F13–H32", "length_ang": 1.045, "bond_order": 0.51}, {"atoms": "O15–H32", "length_ang": 1.35, "bond_order": 0.31}, {"atoms": "O16–H30", "length_ang": 1.513, "bond_order": 0.2}], "other_imaginary_modes_counted_as_real_per_cm": ["11i"]}, {"point": "the products' complex", "molecules": "Si₉H₁₄O + HF + 4 H₂O", "free_energy_at_25_C_kJ_per_mol": {"ωB97M-V": -383.6, "PBE0-D3(BJ)": -383.8, "r²SCAN-D4": -384.3, "LC-ωPBE-D3(BJ)": -386.4, "ωB97M-V in C-PCM": -381.6}, "energy_without_thermal_terms_by_ωB97M-V_kJ_per_mol": -443.1, "centre": "Si8", "centre's_charge": 0.55, "centre's_neighbours": [{"atoms": "Si8–H9", "group": "H(O), which leaves", "length_ang": 2.295, "bond_order": 0, "charge": 0.38}, {"atoms": "Si8–Si4", "group": "SiH(Si)(Si)", "length_ang": 2.384, "bond_order": 0.93, "charge": -0.02}, {"atoms": "Si8–Si7", "group": "SiH₂(Si)", "length_ang": 2.358, "bond_order": 0.94, "charge": 0.2}, {"atoms": "Si8–Si10", "group": "SiH₂(Si)", "length_ang": 2.353, "bond_order": 0.97, "charge": 0.21}, {"atoms": "Si8–O12", "group": "OH", "length_ang": 1.671, "bond_order": 0.76, "charge": -0.88, "hydrogen_bonds_accepted": 1}]}], "barrier": {"at_25_C_kJ_per_mol": {"ωB97M-V": 138.9, "PBE0-D3(BJ)": 125.2, "r²SCAN-D4": 97.2, "LC-ωPBE-D3(BJ)": 158.8, "ωB97M-V in C-PCM": 145.4}, "range_over_the_methods_kJ_per_mol": 61.6, "that_range_as_percent_of_ωB97M-V's_barrier": 44, "by_ωB97M-V_it_runs": "from the separate reactants to saddle 1", "its_parts_by_ωB97M-V_kJ_per_mol": {"energy_in_a_vacuum": 103.5, "the_continuum": -11.4, "zero_point_energy": -4.8, "thermal_enthalpy": 2.3, "minus_T_times_entropy": 49.4}, "the_same_rise_by_the_structures'_B3LYP-D4_kJ_per_mol": 130.1}, "rates": [{"celsius": 25, "barrier_by_ωB97M-V_kJ_per_mol": 138.9, "log10_of_the_rate_per_second_with_1_mol_per_L_of_etchant_with_its_parts_together": {"ωB97M-V": -11.5, "PBE0-D3(BJ)": -9.1, "r²SCAN-D4": -4.2, "LC-ωPBE-D3(BJ)": -15.0, "ωB97M-V in C-PCM": -12.7}}, {"celsius": 80, "barrier_by_ωB97M-V_kJ_per_mol": 148.7, "log10_of_the_rate_per_second_with_1_mol_per_L_of_etchant_with_its_parts_together": {"ωB97M-V": -9.1, "PBE0-D3(BJ)": -7.1, "r²SCAN-D4": -3.0, "LC-ωPBE-D3(BJ)": -12.1, "ωB97M-V in C-PCM": -10.1}}], "net_reaction": {"about": "That bond's reaction with the neutral reagent, between separate molecules in the continuum with no explicit water, each at 1 mol/L but for water, which is pure. The path's own products may differ from these, as by taking up water. Against eight measured equilibria, ωB97M-V's net reactions are 28 kJ/mol (109%) too favourable for the four in which HF replaces a borate's OH, and 6 (47%) off on average for the rest.", "smiles": "OO + [SiH2]1[SiH]2[SiH2][SiH]3[SiH2][SiH]1[SiH2][SiH]3[SiH2]2 >> O + O[Si]12[SiH2][SiH]3[SiH2][SiH]([SiH2][SiH]1[SiH2]3)[SiH2]2", "free_energy_at_25_C_kJ_per_mol": {"ωB97M-V": -394.5, "PBE0-D3(BJ)": -389.0, "r²SCAN-D4": -391.5, "LC-ωPBE-D3(BJ)": -395.1, "CCSD(T)": -404.3, "ωB97M-V in C-PCM": -392.0}, "energy_without_thermal_terms_by_ωB97M-V_kJ_per_mol": -411.3}, "other_saddles_or_held_points": {"about": "These are the structures' own B3LYP-D4 energies, with no thermal terms, above the reactants' complex. None is on the paths above.", "list": [{"between": ["the reactants' complex", "the products' complex"], "is_a_saddle": true, "energy_kJ_per_mol": 96.8, "changing_bonds_ang": ["Si–H 1.60", "Si–O 2.86", "H–O 1.36", "O–O 1.77", "O–H 1.20", "O–H 1.03", "F–H 1.16"]}]}, "starts_in_the_search": 8095, "series": ["Si–H on cages cut from silicon, in which what changes is the site", "Si–H on the dimer of a nine-atom cage cut from Si(100) and capped with H with each etchant"], "structures_ang": {"the separate cluster": ["Si 0.179 0.973 -2.211", "Si -1.474 -0.580 -1.582", "Si -2.588 0.202 0.332", "Si -0.836 0.200 1.903", "Si 0.384 2.157 1.434", "Si 1.636 1.467 -0.430", "Si 2.528 -0.532 0.420", "Si 0.584 -1.581 1.232", "Si -0.446 -2.489 -0.679", "H 0.963 0.425 -3.353", "H -0.476 2.228 -2.677", "H -2.379 -0.870 -2.729", "H -3.673 -0.747 0.709", "H -3.185 1.555 0.165", "H -1.294 0.101 3.315", "H 1.299 2.521 2.551", "H -0.507 3.316 1.160", "H 2.668 2.452 -0.860", "H 3.221 -1.360 -0.605", "H 3.495 -0.233 1.513", "H 0.843 -2.577 2.307", "H 0.540 -3.127 -1.593", "H -1.480 -3.500 -0.323"], "the reactants' complex": ["Si -0.680 2.610 -2.848", "Si -0.570 0.338 -2.232", "Si 1.303 0.054 -0.846", "Si 0.674 1.347 1.015", "Si 1.166 3.558 0.375", "Si -0.694 4.040 -0.976", "Si -2.399 3.418 0.517", "Si -1.694 1.247 1.086", "H -2.225 0.752 2.388", "Si -2.357 -0.050 -0.761", "O -1.298 -2.274 2.650", "O -0.408 -1.861 1.600", "F 3.310 -3.768 1.003", "O -0.514 -3.727 -0.405", "O 2.031 -4.200 -0.982", "O 1.984 -2.091 2.692", "H -1.913 2.843 -3.653", "H 0.486 2.954 -3.710", "H -0.571 -0.525 -3.447", "H 2.546 0.583 -1.472", "H 1.524 -1.375 -0.512", "H 1.329 0.935 2.286", "H 1.197 4.488 1.538", "H 2.468 3.662 -0.339", "H -0.769 5.461 -1.419", "H -2.395 4.345 1.684", "H -3.761 3.433 -0.084", "H -2.529 -1.492 -0.450", "H -3.640 0.456 -1.323", "H 0.500 -1.936 2.029", "H -0.519 -3.039 0.305", "H -1.624 -1.424 2.999", "H 1.062 -4.004 -0.804", "H -1.015 -3.337 -1.137", "H 2.298 -3.583 -1.682", "H 2.760 -3.942 0.142", "H 2.511 -2.666 2.094", "H 2.428 -1.229 2.676"], "saddle 1": ["Si -1.226 2.852 -3.252", "Si -0.341 0.683 -3.060", "Si 1.792 0.830 -2.089", "Si 1.273 1.629 0.063", "Si 0.894 3.926 -0.260", "Si -1.276 3.900 -1.152", "Si -2.257 2.457 0.423", "Si -0.777 0.530 0.594", "H -1.337 0.162 1.985", "Si -1.520 -0.493 -1.398", "O 0.024 -0.929 1.445", "O 1.263 -1.737 0.744", "F 0.677 -3.672 4.152", "O 0.096 -4.005 0.086", "O -1.005 -3.186 2.520", "O 2.631 -2.341 2.806", "H -2.607 2.776 -3.810", "H -0.409 3.648 -4.213", "H -0.347 0.004 -4.388", "H 2.710 1.731 -2.840", "H 2.424 -0.519 -2.041", "H 2.369 1.349 1.035", "H 0.897 4.675 1.029", "H 1.919 4.549 -1.144", "H -1.882 5.259 -1.270", "H -2.331 3.219 1.711", "H -3.673 2.132 0.067", "H -1.184 -1.942 -1.503", "H -2.994 -0.373 -1.590", "H 1.838 -1.961 1.575", "H 0.831 -2.605 0.451", "H -0.075 -3.479 3.453", "H 0.686 -4.764 -0.044", "H -0.435 -3.942 -0.725", "H -0.791 -3.728 1.729", "H -0.775 -2.270 2.211", "H 2.002 -2.810 3.401", "H 2.916 -1.554 3.298"], "the products' complex": ["Si -2.237 -1.932 3.274", "Si -1.633 -2.726 1.142", "Si 0.686 -2.480 0.856", "Si 0.886 -0.137 0.930", "Si 0.817 0.397 3.219", "Si -1.492 0.272 3.628", "Si -2.262 1.656 1.891", "Si -1.166 0.691 0.040", "H -0.221 2.353 -1.230", "Si -2.418 -1.229 -0.492", "O 3.241 -0.709 -2.411", "O -0.974 1.692 -1.285", "F 0.745 -1.597 -3.216", "O 0.009 0.651 -3.608", "O 1.140 3.295 -1.260", "O 2.451 1.795 -3.147", "H -1.654 -2.823 4.316", "H -3.719 -1.981 3.418", "H -2.126 -4.119 0.955", "H 1.102 -3.036 -0.460", "H 1.486 -3.149 1.918", "H 2.089 0.386 0.228", "H 1.297 1.784 3.476", "H 1.627 -0.537 4.047", "H -1.893 0.738 4.985", "H -1.804 3.054 2.130", "H -3.743 1.668 1.745", "H -3.885 -0.989 -0.416", "H -2.092 -1.738 -1.852", "H 3.332 -0.784 -1.449", "H -0.468 0.983 -2.807", "H 2.392 -1.154 -2.620", "H 0.387 -0.634 -3.382", "H 0.863 1.151 -3.594", "H 1.717 2.798 -1.890", "H 1.608 3.272 -0.411", "H 2.860 0.935 -2.866", "H 3.053 2.183 -3.801"]}, "run_times": ["search by a learned potential (OrbMol-v2) plus a model of solvation (38 atoms): 1,007 s on 32 vCPUs (AMD EPYC).", "convergence of saddles, with the descents to their ends, by B3LYP-D4 in C-PCM water, in PySCF, 3 runs (38 atoms): 3,685 to 17,161 s each on 16 vCPUs (AMD EPYC, Intel Xeon).", "relaxation of the lowest candidates by B3LYP-D4 in C-PCM water, in PySCF, 4 runs (23 to 38 atoms): 46 to 1,299 s each on 16 vCPUs (AMD EPYC, Intel Xeon).", "vibrations by B3LYP-D4 in C-PCM water, in PySCF, 10 runs (23 to 38 atoms): 396 to 2,841 s each on 32 vCPUs (AMD EPYC, Intel Xeon).", "def2-TZVPD single points in PySCF, in four functionals in SMD water, and in ωB97M-V also in C-PCM and a vacuum, 5 runs (38 atoms): 819 to 1,816 s each on 16 vCPUs (AMD EPYC, Intel Xeon).", "search by a learned potential (OrbMol-v2) plus a model of solvation, 3 runs (15 to 24 atoms): 33 to 381 s each on 16 vCPUs (AMD EPYC).", "relaxation of the lowest candidates by B3LYP-D4 in C-PCM water, in PySCF, 3 runs (3 to 15 atoms): 17 to 128 s each on 4 vCPUs (AMD EPYC).", "vibrations by B3LYP-D4 in C-PCM water, in PySCF, 3 runs (3 to 15 atoms): 7 to 336 s each on 4 vCPUs (AMD EPYC).", "search by a learned potential (OrbMol-v2) plus a model of solvation, 2 runs (3 to 4 atoms): 10 to 60 s each on 4 vCPUs (AMD EPYC).", "def2-TZVPD single points in PySCF, in four functionals in SMD water, and in ωB97M-V also in C-PCM and a vacuum, 5 runs (3 to 24 atoms): 18 to 795 s each on 4 vCPUs (AMD EPYC)."]}